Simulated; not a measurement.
{"formula": "TlAg2LaCl6", "space_group": "R3", "property": "orbital make-up of the electronic states", "method": {"name": "r²SCAN+rVV10, with Löwdin's projections of the states", "program": "our DFT code", "known_error": "In our tests on 61 crystals, our DFT code and VASP agreed within 0.05 eV on a centre and 1 point on a share nine times in ten, but another choice of orbitals often changes a share by 10 to 60% of itself, and typically moves a centre by 0.1 eV, or by 0.3 for an early metal's d and 0.7 for a metal's p."}, "notes": ["Our DFT code projects the states on free atoms' orbitals, made orthogonal by Löwdin's method, and our own script averages over energy, so counts and shares are approximate.", "A shell's centre is the mean energy of the middle 80% of its filled states, over all its element's atoms, and its marks are the means around their 10% and 90% points. Its count includes its share of the bonds, so a formally empty shell has one too.", "Energies are from the valence-band top, and states are counted down to −12 eV, or −17 for Tl 6s, Tl 6p, La 5d and Cl 3p. A shell may have gaps between its marks, so its centre is a mean and needn't be a level. Weight in a distant band can pull a mark far out, and the centre too.", "The shares of the highest filled and the lowest empty state are means over any states that are degenerate with them. Those within 0.3 eV can differ, since a flatter band nearby can outweigh that state.", "The rest of the states lies in shells that aren't named, such as most elements' outer s, or in no orbital, as between the atoms. At the lowest empty state it is so large that the named shells are a poor description. Most metals' empty p shells aren't projected on, so their neighbours' counts and shares take in part of that weight.", "The d shell of La is wide enough to take in part of the neighbours' states, so its weight in the filled states can be too high.", "The f shell of La is empty in the free atom, so its count is mixed in from other states, and its weight in the filled states depends much on the projection.", "r²SCAN puts the empty f levels of La too low, so their share of the lowest empty states can be too high.", "These states are calculated without spin–orbit coupling, which would split Tl 6p.", "The remaining notes are on the crystal's structure and ground state.", "r²SCAN+rVV10 puts Cu's and Ag's filled d levels too high, so such a compound's gap is typically 1 to 2 eV too narrow, and can close."], "values": {"filled_shells": {"Tl 6s": {"electrons_per_atom": 2.0, "centre_eV": -3.75, "lower_mark_eV": -5.2, "upper_mark_eV": -1.1}, "Tl 6p": {"electrons_per_atom": 0.7, "centre_eV": null, "lower_mark_eV": null, "upper_mark_eV": -2.1}, "Ag 4d": {"electrons_per_atom": 9.9, "centre_eV": -2.02, "lower_mark_eV": -3.8, "upper_mark_eV": -0.7}, "La 5d": {"electrons_per_atom": 1.5, "centre_eV": null, "lower_mark_eV": null, "upper_mark_eV": -1.8}, "La 4f": {"electrons_per_atom": 0.2, "centre_eV": -2.4, "lower_mark_eV": -3.8, "upper_mark_eV": -0.9}, "Cl 3p": {"electrons_per_atom": 5.5, "centre_eV": -2.96, "lower_mark_eV": -4.2, "upper_mark_eV": -1.2}}, "shares_within_0.3_eV_of_the_valence_band_top_percent": {"Ag 4d": 51, "Cl 3p": 46, "La 5d": 1, "the rest": 1}, "shares_within_0.3_eV_of_the_conduction_band_bottom_percent": {"La 4f": 95, "Tl 6p": 1, "La 5d": 1, "Cl 3p": 1, "the rest": 3}, "shares_of_the_highest_filled_state_percent": {"Ag 4d": 50, "Cl 3p": 48, "La 4f": 1, "La 5d": 1, "the rest": 1}, "shares_of_the_lowest_empty_state_percent": {"La 4f": 37, "Cl 3p": 3, "Tl 6s": 1, "Tl 6p": 1, "the rest": 58}}, "structure": {"cell": {"a": 7.129, "c": 19.015}, "sites": [["Tl", "3a", 0, 0, 0], ["Ag", "3a", 0, 0, 0.2034], ["Ag", "3a", 0, 0, 0.7187], ["La", "3a", 0, 0, 0.5221], ["Cl", "9b", 0.0197, 0.6842, 0.7895], ["Cl", "9b", 0.0879, 0.3419, 0.2873]], "relaxed_in": "r²SCAN+rVV10", "starting_structure": "a calculated one from the Alexandria database"}, "ground_state": {"method": "r²SCAN+rVV10", "program": "our DFT code", "energy_above_hull_meV_per_atom": 83, "magnetic_order": "none"}, "notes_on_the_results": {"notes": ["Part of Tl 6p lies far down, among the s bands, which pull its lower mark down to −15.4 eV, and can pull its centre too, which comes out at −5.69 eV, so neither is given as a value.", "Part of La 5d lies far down, among the s bands, which pull its lower mark down to −15.1 eV, and can pull its centre too, which comes out at −4.94 eV, so neither is given as a value.", "The remaining notes are on the crystal's structure and ground state.", "The crystal's relaxation began in space group P1 with 10 atoms in the primitive cell, and ended within 0.03 Å of the higher symmetry of space group R3."]}, "run_times": {"this_property": ["Our DFT code, r²SCAN+rVV10 single point with density of states (10 atoms, 100 k-points, 900-point k-mesh for the density of states): 1.7 min on 16 vCPUs (Intel Xeon)."]}}